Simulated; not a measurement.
{"formula": "Na2InVCl6", "space_group": "P1", "property": "magnetic ground state among collinear orders", "method": {"name": "r²SCAN+U+rVV10 (U = 1 eV on V)", "program": "dft", "known_error": "On oxides and halides with a U in our tests, it told rightly whether a magnet has a net moment or is an antiferromagnet in 158 of 184, missed measured ordered moments by 0.3 μB on average, and gave an order to 10 of 11 that really have none. Its competing phases and elements may have used any of our builds. Put on one zero, their energies agreed within 0.13 meV per atom in nine of ten, but about one magnetic run in fifty ended in another state."}, "notes": ["The moments are spins alone, and a site's is that within a sphere whose radius is about 0.4 of its atom's shortest bond.", "In our tests on five chlorides and bromides, the gap in r²SCAN with a U was up to 1.5 eV too narrow.", "With a U, an order of the d orbitals can distort a crystal far more than it really does."], "caution": "Some of these results are doubtful; see the notes after them.", "structure": {"cell": {"a": 6.804, "b": 6.822, "c": 7.373, "alpha": 62.68, "beta": 62.89, "gamma": 60.28}, "sites": [["Na", "1a", 0, 0, 0], ["Na", "1a", 0.4745, 0.4753, 0.5735], ["In", "1a", 0.1908, 0.1896, 0.4242], ["V", "1a", 0.6678, 0.6675, 0.9964], ["Cl", "1a", 0.0361, 0.7297, 0.7864], ["Cl", "1a", 0.2907, 0.6264, 0.2323], ["Cl", "1a", 0.4513, 0.0307, 0.7826], ["Cl", "1a", 0.6291, 0.8465, 0.2321], ["Cl", "1a", 0.7392, 0.4486, 0.7798], ["Cl", "1a", 0.8431, 0.2904, 0.2337]], "relaxed_in": "r²SCAN+U+rVV10 (U = 1 eV on V)", "starting_structure": "a calculated one from the Alexandria database"}, "values": {"magnetic_order": "ferromagnetic", "kind_of_order_is_decided_in_this_method": false, "net_moment_μB_per_formula_unit": 2.0, "magnetisation_T": 0.092, "site_moments_μB": {"V": 1.78}, "list_of_orders": [{"order": "spins opposed in none of the V–V pairs at 6.80 Å, all at 6.82 Å and all at 7.37 Å", "energy_meV_per_magnetic_atom": 0.0}, {"order": "parallel spins", "energy_meV_per_magnetic_atom": 0}, {"order": "spins opposed in none of the V–V pairs at 6.80 Å, all at 6.82 Å and none at 7.37 Å", "energy_meV_per_magnetic_atom": 0.4}, {"order": "spins opposed in all of the V–V pairs at 6.80 Å, all at 6.82 Å and all at 7.37 Å", "energy_meV_per_magnetic_atom": 0.5}]}, "ground_state": {"method": "r²SCAN+U+rVV10", "program": "dft", "energy_above_hull_meV_per_atom": 110}, "notes_on_the_results": {"notes": ["By their coarse meshes of k-points, the list's energies can be several meV off.", "The lowest orders that were compared lie within 1 meV per magnetic atom of each other, so in this method the crystal would order only below about 10 K, if at all, unless other pairs of spins couple more strongly.", "The crystal's structure is within 0.1 Å of space group R3.", "The crystal's relaxation began in space group R3 with 10 atoms in the primitive cell, and didn't keep that symmetry.", "The magnetic order is undecided, since the lowest states are too close to rank with confidence. One of them has opposed spins and no net moment, and the values are for another.", "This is the lowest state found from nine collinear starts. The list's distances and energies, per V, are from rougher runs with fewer k-points, on the structure relaxed from parallel spins. With the full k-points, and relaxed only where that promised a gain, the best other state lies within 0.1 meV per V of it. The gap depends on the order: in r²SCAN+U+rVV10 and on the same k-points, another state, with opposed spins and no net moment, has a gap that is 0.09 eV wider. The list leaves out further states, from +0.5 up.", "The electrons with a U may settle in several states, and this is the lowest that a search found in this cell. The orbitals with a U have less symmetry than the starting structure, and the atoms were free to follow. A run that starts from free atoms' orbitals, with high parallel spins, ends instead in a metal. That lies 26 meV per atom above the lowest state that a search of the orbitals finds, with both on a starting guess that a learned potential had relaxed and DFT hadn't."]}}